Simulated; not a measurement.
{"formula": "Cu3VTe4", "space_group": "P-43m", "property": "Seebeck coefficient against doping and temperature", "of": {"carriers": "holes"}, "method": {"name": "Boltzmann equation at a constant relaxation time, on r²SCAN's bands with spin–orbit coupling and without rVV10", "program": "The DFT code and BoltzTraP2 26.3.1", "known_error": "In our tests on 18 doped crystals with gaps under 1 eV in r²SCAN, it missed 76 measured coefficients by 24 μV/K in the median, and nine in ten by under 100."}, "notes": ["BoltzTraP2 interpolated the bands from 87 k-points that symmetry leaves distinct, and misses further points near the edges by about 1 meV.", "Each mass is that of one parabolic band with as many holes and the same conductivity or Seebeck coefficient. Those are of the holes alone, and count the undoped crystal's own among them.", "While one sign of carrier conducts, the coefficient depends on how the relaxation time changes with energy, and not on its length. The second set of values has scattering in proportion to the density of states, which in doped crystals missed measurements by more, nearly always falling short, and sometimes had the wrong sign.", "Doping only moves the Fermi level in the static crystal's bands, which is crude at 10²¹ per cm³. Phonon drag and polarons are left out, and whether the crystal can be so doped or so heated isn't calculated.", "The remaining notes are on the crystal's structure and ground state.", "r²SCAN+rVV10 puts Cu's and Ag's filled d levels too high, so such a compound's gap is typically 0.6 to 1.1 eV too narrow, and can close."], "caution": "Some of these results are doubtful; see the notes after them.", "values": {"net_doping_per_cm3": [1e+18, 1e+19, 1e+20, 1e+21], "seebeck_coefficient_microvolt_per_K": {"300 K": [458, 265, 107, 44], "600 K": [508, 370, 191, 77], "900 K": [293, 348, 251, 107]}, "seebeck_coefficient_with_scattering_by_density_of_states_microvolt_per_K": {"300 K": [399, 207, 58, 3], "600 K": [475, 295, 117, 12], "900 K": [359, 320, 166, 27]}, "conductivity_over_relaxation_time_1e18_per_ohm_m_s": {"300 K": [0.057, 0.57, 5.2, 37], "600 K": [0.062, 0.5, 4.7, 35], "900 K": [0.43, 0.65, 4.1, 30]}, "undoped_seebeck_coefficient_microvolt_per_K": {"600 K": 388, "900 K": 281}, "undoped_seebeck_coefficient_with_scattering_by_density_of_states_microvolt_per_K": {"600 K": 544, "900 K": 363}, "undoped_conductivity_over_relaxation_time_1e18_per_ohm_m_s": {"600 K": 0.028, "900 K": 0.41}, "undoped_carriers_of_each_sign_per_cm3": {"600 K": 4.7e+17, "900 K": 8e+18}, "fermi_level_below_the_valence_band_top_eV": {"300 K": [-0.07, -0.01, 0.09, 0.31], "600 K": [-0.2, -0.09, 0.06, 0.3], "900 K": [-0.21, -0.16, 0.0, 0.26]}, "conductivity_mass_in_electron_masses": {"300 K": [0.49, 0.5, 0.55, 0.75], "600 K": [0.56, 0.56, 0.6, 0.81], "900 K": [0.66, 0.66, 0.69, 0.92]}, "seebeck_mass_in_electron_masses": {"300 K": [0.76, 0.77, 0.84, 1.5], "600 K": [0.88, 0.89, 0.96, 1.3], "900 K": [1.0, 1.0, 1.1, 1.3]}, "highest_power_factor_over_relaxation_time_1e10_W_per_m_K2_s": {"300 K": 7.3, "600 K": 22, "900 K": 37}, "doping_at_that_power_factor_per_cm3": {"300 K": 1e+21, "600 K": 7e+20, "900 K": 6e+20}, "seebeck_coefficient_at_that_power_factor_microvolt_per_K": {"300 K": 45, "600 K": 94, "900 K": 136}, "with_a_coefficient_of_at_least_100_microvolt_per_K": {"highest_power_factor_over_relaxation_time_1e10_W_per_m_K2_s": {"300 K": 5.9, "600 K": 22}, "doping_at_that_power_factor_per_cm3": {"300 K": 9e+19, "600 K": 5e+20}, "seebeck_coefficient_at_that_power_factor_microvolt_per_K": {"300 K": 111, "600 K": 101}}, "gap_of_these_bands_eV": 0.65}, "structure": {"cell": {"a": 5.846}, "sites": [["Cu", "3c", 0, 0.5, 0.5], ["V", "1b", 0.5, 0.5, 0.5], ["Te", "4e", 0.2467, 0.2467, 0.2467]], "relaxed_in": "r²SCAN+rVV10", "starting_structure": "a calculated one from the Materials Project"}, "ground_state": {"method": "r²SCAN+rVV10", "program": "dft", "energy_above_hull_meV_per_atom": 0, "magnetic_order": "none"}, "notes_on_the_results": {"notes": ["The undoped crystal's own electrons and holes change the coefficient by 10 μV/K or more up to 10¹⁸ per cm³ at 600 K and up to 10¹⁹ at 900 K, and the second set's often at heavier doping and lower temperature too. Those values hang on the gap, and on giving electrons and holes the same relaxation time. r²SCAN usually makes a gap too narrow. HSE06 gives these bands a gap of 1.00 eV.", "The bands have a gap of 0.65 eV, against a gap of 0.74 eV without spin–orbit coupling.", "Within 0.3 eV of their top, the valence bands have maxima at R (one valley, shared by 2 bands) and at R (one valley, 0.27 eV lower). Valleys with a barrier of under 15 meV between them count as one.", "The undoped values hang on the gap, and the coefficient above all on the assumption that electrons and holes have the same relaxation time. At 300 K the gap is too wide for the sums to give them.", "The highest power factor is sought among the dopings of 10¹⁷ to 10²¹ per cm³ that give the coefficient the carriers' own sign, and leave the Fermi level within 0.5 eV of the gap. At 300 and 600 K its coefficient is under 100 μV/K in size, so the carriers' own conduction of heat would leave a poor thermoelectric."]}, "run_times": {"this_property": ["r²SCAN single point, 2 runs (8 atoms): 5 s (54 k-points) and 9 s (256 k-points) on 4 vCPUs (Intel Xeon).", "r²SCAN single point with band energies (8 atoms, 108 k-points, bands at 51 k-points): 8 s on 16 vCPUs (Intel Xeon).", "r²SCAN single point with band energies (8 atoms, 108 k-points, bands at 44 k-points): 7 s on 4 vCPUs (AMD EPYC 9R45).", "r²SCAN+SOC single point with band energies, 2 runs (8 atoms, 5×5×5 k-mesh): 22 s (bands at 11 k-points) and 40 s (bands at 19 k-points) on 4 vCPUs.", "r²SCAN+SOC single point with band energies (8 atoms, 5×5×5 k-mesh, bands at 93 k-points): 4 s on one H100 GPU.", "BoltzTraP2, band interpolation and Boltzmann transport (8 atoms, 16 bands, 87 irreducible k-points): 7 s on 4 vCPUs (Intel Xeon).", "BoltzTraP2, band interpolation and search for valleys (8 atoms, 16 bands, 87 irreducible k-points): 4 s on 4 vCPUs (AMD EPYC).", "Together these used 8.4 vCPU-minutes and 4 s of an H100."]}}